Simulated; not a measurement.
{"film": "amorphous Al₂O₃", "gas": "O₂", "method": "Plane-wave PAW DFT in VASP 6.6.1, at Γ, in fixed periodic cells with one neutral molecule or atom of the gas. The learned potential PET-MAD-S 1.6, with D3, proposed the sites and paths, and chose the optimiser's steps. It knows no spin, so it was shown N₂ in place of O₂. The search can therefore miss places where O₂ takes an electron from the film or reacts with it. Any structure here was then relaxed on r²SCAN+rVV10's own forces, with a cutoff of 400 eV and VASP's standard PAW datasets for most non-metals. Those settings also gave the vibrations, and leave multiple bonds such as N₂'s about 1% too long. Energies are single points at those structures, with more accurate datasets and a cutoff of 600 eV, in r²SCAN+rVV10, rev-vdW-DF2, PBE0-D3(BJ) and r²SCAN. The last lacks long-range dispersion, and any of them may prefer another site or path than the first's. O₂ is held in its triplet. Energies have no zero-point or thermal term, unless they say so.", "cells": "The film is modelled by 6 periodic cells, with no surface, which were chosen from 8 for a low energy and a wide gap. First the learned potential PET-MAD-S 1.6 quenched them from the melt at a median of about 60 K/ps, with springs to keep hot anions from pairing. r²SCAN, in an earlier build of our DFT code, then aged each by keeping whichever of over 100 local disturbances lowered it, and r²SCAN+rVV10 relaxed it to zero stress. This case tried 5 of them, with their atoms relaxed again in VASP.", "check_against_measurements": "This case has no verdict of its own. r²SCAN+rVV10's medians, with zero-point energy, were compared with measurements by marks that were set beforehand. For He, Ne, H₂, O₂, Ar and N₂ in plain, melt-quenched amorphous SiO₂ they're 0.07 eV from silica glass's heats of solution on average, and five bind too strongly. That passes the mark of 0.1 eV, but is 64% of their mean size, so it shows little more than that they're small. SiO₂ of ordinary density that was built by bond switching does the same.", "known_errors": "These are in r²SCAN+rVV10, with percentages of the values' mean size. A case's cells scatter by 0.12 eV (33%) on average, as a standard deviation, so a median of five is itself rough. In cells of 22 films, nearly all of light elements, eight k-points, relaxing at the final settings, or single points in a second code (our DFT code) each moved the value by at most 0.006 eV (under 2%) on average, as did eight copies of the cell with one molecule, in the learned potential. A harder search from another seed found a site more than 0.05 eV lower in 1 of 30 cells, by 0.38 eV (57% of that one).", "film_alone": {"atoms_in_a_cell": {"Al": 44, "O": 66}, "density_g_per_cm3": 3.18, "median_gap_at_Γ_eV": {"r²SCAN+rVV10": 4.31, "rev-vdW-DF2": 3.71, "PBE0-D3(BJ)": 6.23, "r²SCAN": 4.39}}, "definitions": "A cell's energy of solution is that of moving one molecule or atom from the vacuum to the lowest site found in that cell, and is negative where it binds. The gas has to stay whole, with no new covalent bond, though it may bind to a metal's ion, and H₂O, NH₃, HF and H₂ to any cation. The potential relaxed it from dozens of starts in each cell, and r²SCAN+rVV10 from the lowest few of those. A real film also has rare sites that cells so small lack, which could hold the first of a gas more tightly. The gas's vibrations are harmonic, with the film held. One whose force constant is negative or under 0.05 eV/Å² is listed as soft, and is raised to that wherever it's used. The film's strain energy is that of its atoms as they stand, with the gas taken away, minus the relaxed film's. Two of the film's atoms count as bonded up to 0.33 Å beyond their covalent radii's sum, but not a metal to a metal, Si or Ge, nor two cations that only share an edge. A bond is listed as broken or made only if their distance also changes by more than 0.5 Å.", "cells_with_a_value": 5, "free_gas_in_r²SCAN+rVV10": {"bonds_Å": [1.224], "wavenumbers_per_cm": [1640]}, "median_energy_of_solution_eV": {"r²SCAN+rVV10": 0.43, "rev-vdW-DF2": 0.64, "PBE0-D3(BJ)": 0.72, "r²SCAN": 0.75}, "methods_with_dispersion_agree": {"on_the_sign": true, "spread_eV": 0.29, "as_a_percent_of_r²SCAN+rVV10's": 67}, "r²SCAN+rVV10's_median_with_the_gas's_zero-point_energy_eV": 0.48, "by_cell": {"cell 1": {"energy_above_the_free_gas_eV": {"r²SCAN+rVV10": 0.51, "rev-vdW-DF2": 0.64, "PBE0-D3(BJ)": 0.73, "r²SCAN": 0.84}, "r²SCAN+rVV10": {"zero-point_energy_above_the_free_gas's_eV": 0.05, "gas's_wavenumbers_per_cm": [110, 140, 180, 240, 260, 1580], "gas's_bonds_Å": [1.226], "nearest_contacts_Å": "O···O 2.41, O···O 2.53, O···O 2.72, O···O 2.81, O···O 2.83, O···O 2.83", "gas's_Bader_charge": -0.11, "gas's_share_of_its_free_spin": 0.96, "from_its_centre_to_the_untouched_film's_nearest_atom_Å": 2.23, "film's_largest_move_Å": "O 0.20", "film's_strain_energy_eV": 0.2, "film's_bonds_changed": "none", "gas's_atoms_from_its_centre_Å": "O 0.05 0.13 0.60; O -0.05 -0.13 -0.60", "film's_atoms_within_4_Å_of_that_centre": "O -1.57 1.86 0.13; O 2.44 -0.60 0.18; O -1.15 -2.35 0.54; Al 2.73 0.41 -1.24; Al 2.05 -2.18 -0.53; Al -2.24 1.50 -1.43; O 1.69 1.46 -2.16; O 0.74 -2.67 -1.55; Al -1.00 -2.81 -1.19; O -3.15 -0.17 0.81; O -0.98 1.67 -2.66; O -0.02 -1.24 3.05; Al -0.07 -2.65 1.95; O 2.21 0.73 2.36; Al -2.53 1.44 1.60; O -1.44 -1.76 -2.58; O 1.52 -2.89 1.15; O 2.54 -1.01 -2.28; Al -2.90 -1.93 0.78; Al -1.27 -0.01 -3.35; O -2.87 0.11 -2.26; Al 1.12 0.05 3.53; O 2.40 2.87 0.34; Al -1.07 3.60 0.48; O 0.44 -0.48 -3.73; O -0.07 3.72 -1.12; Al 3.53 -0.49 1.59; Al 0.48 2.81 -2.69"}}, "cell 2": {"energy_above_the_free_gas_eV": {"r²SCAN+rVV10": 0.39, "rev-vdW-DF2": 0.75, "PBE0-D3(BJ)": 0.57, "r²SCAN": 0.7}, "r²SCAN+rVV10": {"zero-point_energy_above_the_free_gas's_eV": 0.05, "gas's_wavenumbers_per_cm": [100, 170, 180, 210, 220, 1570], "gas's_bonds_Å": [1.229], "nearest_contacts_Å": "O···Al 2.55, O···O 2.62, O···O 2.70, O···O 2.75, O···O 2.76, O···O 2.77", "gas's_Bader_charge": -0.13, "gas's_share_of_its_free_spin": 0.95, "from_its_centre_to_the_untouched_film's_nearest_atom_Å": 1.65, "film's_largest_move_Å": "Al 1.46", "film's_strain_energy_eV": 0.32, "part_of_that_which_stays_once_the_film_is_relaxed_without_the_gas_eV": 0.27, "film's_bonds_changed": {"broken": {"Al–O": 3}, "made": {"Al–O": 5}}, "gas's_atoms_from_its_centre_Å": "O -0.06 -0.61 -0.03; O 0.06 0.61 0.03", "film's_atoms_within_4_Å_of_that_centre": "O 0.59 -0.03 -2.67; O -1.53 -0.26 2.27; O -2.65 0.68 -0.59; O 2.49 -1.29 0.54; Al 0.01 -1.63 -2.37; O 1.49 0.24 2.49; O 2.45 1.62 0.42; Al -2.83 0.28 1.12; Al 0.05 -0.51 3.03; Al -0.16 1.60 -2.62; O -1.69 -1.67 -1.98; O -0.06 -2.15 2.28; O -1.01 2.75 -1.56; O 1.25 -2.61 -1.66; Al -2.62 -0.19 -2.09; Al 3.41 0.16 0.03; Al -2.29 2.51 -0.35; Al 1.93 -2.84 -0.12; O -2.45 2.01 1.36; Al 1.88 2.05 2.09; O 0.25 2.81 2.11; Al -1.86 -2.19 2.16; O 1.53 2.29 -2.35; O 3.22 0.07 -1.75; O -3.22 -1.51 0.96; O -1.77 0.90 -3.12; Al 2.23 2.88 -0.85; Al 2.83 -1.07 2.45; Al -1.42 2.65 2.62"}}, "cell 3": {"energy_above_the_free_gas_eV": {"r²SCAN+rVV10": 0.43, "rev-vdW-DF2": 0.6, "PBE0-D3(BJ)": 0.72, "r²SCAN": 0.75}, "r²SCAN+rVV10": {"zero-point_energy_above_the_free_gas's_eV": 0.05, "gas's_wavenumbers_per_cm": [150, 160, 170, 200, 240, 1520], "gas's_bonds_Å": [1.234], "nearest_contacts_Å": "O···Al 2.39, O···Al 2.45, O···O 2.46, O···O 2.62, O···O 2.64, O···O 2.70", "gas's_Bader_charge": -0.2, "gas's_share_of_its_free_spin": 0.92, "from_its_centre_to_the_untouched_film's_nearest_atom_Å": 2.31, "film's_largest_move_Å": "O 0.30", "film's_strain_energy_eV": 0.19, "film's_bonds_changed": "none", "gas's_atoms_from_its_centre_Å": "O -0.15 0.09 -0.59; O 0.15 -0.09 0.59", "film's_atoms_within_4_Å_of_that_centre": "O 1.88 1.34 -1.21; O -1.24 2.28 0.68; O -2.22 -1.50 -0.41; Al -1.26 1.21 2.10; Al -1.27 -1.58 -1.88; Al 1.13 -2.62 -0.08; O 0.34 -2.36 -1.72; O 1.98 -1.81 1.40; O -1.60 -0.43 2.67; Al 2.45 -0.04 -1.98; O 2.60 -1.50 -1.00; O 0.26 1.13 2.99; O -0.40 -3.09 0.77; O -1.30 2.07 -2.11; Al -2.39 2.17 -0.70; O -1.38 -0.29 -3.02; O 1.30 2.84 1.21; Al 2.28 2.61 -0.18; Al -0.11 0.99 -3.35; O 1.32 -0.19 -3.35; Al -2.20 -2.73 0.94; O -3.52 1.00 -0.07; Al 3.51 -1.52 0.51; Al 1.66 2.14 2.80; Al -0.26 3.86 0.81; Al -3.91 -0.71 0.04"}}, "cell 4": {"energy_above_the_free_gas_eV": {"r²SCAN+rVV10": 0.42, "rev-vdW-DF2": 0.57, "PBE0-D3(BJ)": 0.68, "r²SCAN": 0.74}, "r²SCAN+rVV10": {"zero-point_energy_above_the_free_gas's_eV": 0.05, "gas's_wavenumbers_per_cm": [110, 150, 180, 200, 280, 1570], "gas's_bonds_Å": [1.226], "nearest_contacts_Å": "O···Al 2.37, O···O 2.50, O···O 2.51, O···O 2.55, O···O 2.62, O···Al 2.65", "gas's_Bader_charge": -0.15, "gas's_share_of_its_free_spin": 0.94, "from_its_centre_to_the_untouched_film's_nearest_atom_Å": 2.36, "film's_largest_move_Å": "O 0.18", "film's_strain_energy_eV": 0.17, "film's_bonds_changed": "none", "gas's_atoms_from_its_centre_Å": "O -0.58 0.18 0.05; O 0.58 -0.18 -0.05", "film's_atoms_within_4_Å_of_that_centre": "O -0.59 0.28 -2.44; O 0.88 2.12 1.36; O -1.77 -1.77 1.09; Al -2.24 0.22 -1.64; O 0.10 -2.31 -1.82; O -1.73 1.37 1.99; Al -2.01 -0.39 2.21; O -0.47 -1.10 2.95; Al 1.37 -2.81 -0.70; O 2.68 -1.60 -0.74; O 0.88 -2.94 1.00; O -2.80 1.64 -0.73; O 2.35 -0.62 2.27; Al 2.18 1.20 2.24; Al 0.85 3.27 0.07; Al 3.23 -0.79 0.75; O 3.21 0.95 0.69; Al -0.53 -2.68 2.07; Al -0.35 2.15 2.65; Al -0.27 1.96 -2.85; O -3.05 -1.35 -1.22; O 0.46 3.10 -1.70; Al -0.14 -1.28 -3.45; O 3.13 0.81 -1.97; O -3.65 0.00 1.34; Al -3.30 1.77 1.07; O 0.81 1.23 3.61; O 1.82 -0.68 -3.50"}}, "cell 5": {"energy_above_the_free_gas_eV": {"r²SCAN+rVV10": 1.02, "rev-vdW-DF2": 1.06, "PBE0-D3(BJ)": 1.37, "r²SCAN": 1.37}, "r²SCAN+rVV10": {"zero-point_energy_above_the_free_gas's_eV": 0.06, "gas's_wavenumbers_per_cm": [110, 170, 210, 240, 290, 1560], "gas's_bonds_Å": [1.226], "nearest_contacts_Å": "O···Al 2.40, O···O 2.44, O···O 2.47, O···O 2.49, O···Al 2.50, O···Al 2.53", "gas's_Bader_charge": -0.21, "gas's_share_of_its_free_spin": 0.91, "from_its_centre_to_the_untouched_film's_nearest_atom_Å": 2.47, "film's_largest_move_Å": "O 0.29", "film's_strain_energy_eV": 0.32, "film's_bonds_changed": "none", "gas's_atoms_from_its_centre_Å": "O -0.48 0.30 0.23; O 0.48 -0.30 -0.23", "film's_atoms_within_4_Å_of_that_centre": "O -0.38 -2.29 1.22; O -1.42 -1.01 -2.01; O 0.33 2.29 1.40; O 1.86 1.76 -1.03; O -2.57 -1.00 0.50; Al -2.62 -0.17 -1.04; O 1.15 -0.02 2.58; Al 0.05 -1.33 2.59; Al -1.46 2.47 0.56; O -0.28 1.41 -2.56; Al 2.52 0.16 -1.60; O -2.49 1.58 -0.81; O 2.75 -1.26 -0.56; Al -0.14 -0.23 -3.09; Al 1.99 2.42 0.66; O 1.51 -0.79 -2.74; O 0.55 -2.90 -1.46; O -1.38 -0.40 3.08; Al 0.61 -3.35 0.22; Al 0.25 1.56 3.06; O -2.45 1.58 1.86; Al 0.57 2.80 -1.97; Al -2.92 -0.14 2.05; Al -0.94 -2.66 -2.35; O -0.80 3.47 -0.90; Al -2.23 -2.66 1.32; O 3.26 1.41 1.49"}}}, "run_times": ["r²SCAN+rVV10 relaxation and vibrations of the free gas, in VASP (2 atoms): 442 s on 16 vCPUs (AMD EPYC).", "single points in r²SCAN+rVV10, then rev-vdW-DF2, then r²SCAN, then PBE0-D3(BJ), in VASP, 16 runs (2 to 112 atoms): 340 to 3,001 s each on 16 vCPUs (AMD EPYC, Intel Xeon).", "r²SCAN+rVV10 relaxation of the film alone, in VASP, 11 runs (110 atoms): 95 to 850 s each on 16 vCPUs (AMD EPYC, Intel Xeon).", "the search for sites and paths with the learned potential PET-MAD-S 1.6, 5 runs (112 atoms): 8,736 to 11,136 s each on 16 vCPUs (AMD EPYC, Intel Xeon).", "r²SCAN+rVV10 relaxation of the gas at a site, in VASP, 10 runs (112 atoms): 249 to 718 s each on 16 vCPUs (AMD EPYC, Intel Xeon).", "r²SCAN+rVV10 search for the saddle at a top, in VASP, 61 runs (112 atoms): 603 to 27,187 s each on 16 vCPUs (AMD EPYC, Intel Xeon).", "r²SCAN+rVV10 relaxations from both sides of the highest top, in VASP, 5 runs (112 atoms): 1,137 to 3,914 s each on 16 vCPUs (AMD EPYC).", "single points in r²SCAN+rVV10, in VASP, 10 runs (110 atoms): 142 to 282 s each on 16 vCPUs (AMD EPYC, Intel Xeon).", "r²SCAN+rVV10 vibrations of the gas in the held film, in VASP, 10 runs (112 atoms): 760 to 1,341 s each on 16 vCPUs (AMD EPYC, Intel Xeon)."]}